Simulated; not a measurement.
{"series": "Responses to fields and strains: ZnO with n Mg on cation sites, in a cell of 48 formula units, as a film at -1% strain", "what_changes": "the number n", "about": "These values are gathered from the members' own records, and the series may have further members that aren't given here. A pair of members is compared in the methods that have both. The methods disagree on it if two put it in opposite orders, each by more than any stated margin, and it's otherwise too close to tell if one is within that margin. Signs are counted likewise. A percentage is null where the mean size is within the margin. Agreement between methods doesn't show that they're right.", "quantities": [{"quantity": "the wurtzite phase's static permittivity along c", "methods_and_checks": ["DFT, for one domain at 0 K, from structures that the learned potential PET-MAD proposed. Each functional has its own relaxations. Against measurements, the static permittivity of stress-free cells in r²SCAN+rVV10 had errors of +12 to +18% (2 values) in ZnO and its alloys."], "members": [{"member": "n = 0 (Zn48O48)", "r²SCAN+rVV10": 9.3, "r²SCAN": 9.43, "PBEsol": 10.65, "LDA": 9.91}, {"member": "n = 8 (Zn40Mg8O48)", "r²SCAN+rVV10": 8.56, "r²SCAN": 8.68, "PBEsol": 9.54, "LDA": 8.94}, {"member": "n = 16 (Zn32Mg16O48)", "r²SCAN+rVV10": 7.96, "r²SCAN": 8.06, "PBEsol": 8.74, "LDA": 8.23}, {"member": "n = 24 (Zn24Mg24O48)", "r²SCAN+rVV10": 7.48, "r²SCAN": 7.55, "PBEsol": 8.13, "LDA": 7.69}, {"member": "n = 32 (Mg32Zn16O48)", "r²SCAN+rVV10": 7.06, "r²SCAN": 7.11, "PBEsol": 7.63, "LDA": 7.25}], "agreement": {"margin": 0.05, "all methods": {"on_each_member's_sign": {"agree": 5, "disagree": 0}, "on_each_pair's_order": {"agree": 10, "disagree": 0}}, "r²SCAN against r²SCAN+rVV10": {"on_each_member's_sign": {"agree": 5, "disagree": 0}, "on_each_pair's_order": {"agree": 10, "disagree": 0}, "mean_difference": 0.094, "mean_absolute_difference_as_percent_of_the_mean_size": 1.2, "mean_absolute_difference_in_changes_between_members_as_percent_of_their_mean_size": 3.8}, "PBEsol against r²SCAN+rVV10": {"on_each_member's_sign": {"agree": 5, "disagree": 0}, "on_each_pair's_order": {"agree": 10, "disagree": 0}, "mean_difference": 0.866, "mean_absolute_difference_as_percent_of_the_mean_size": 10.7, "mean_absolute_difference_in_changes_between_members_as_percent_of_their_mean_size": 34.0}, "LDA against r²SCAN+rVV10": {"on_each_member's_sign": {"agree": 5, "disagree": 0}, "on_each_pair's_order": {"agree": 10, "disagree": 0}, "mean_difference": 0.332, "mean_absolute_difference_as_percent_of_the_mean_size": 4.1, "mean_absolute_difference_in_changes_between_members_as_percent_of_their_mean_size": 18.2}}}, {"quantity": "the wurtzite phase's e33, in C/m²", "methods_and_checks": ["DFT, for one domain at 0 K, from structures that the learned potential PET-MAD proposed. Each functional has its own relaxations. Against measurements, the constants e of stress-free cells in r²SCAN+rVV10 had errors of +9 to +43% (3 values) in ZnO and its alloys."], "members": [{"member": "n = 0 (Zn48O48)", "r²SCAN+rVV10": 1.21, "r²SCAN": 1.15, "PBEsol": 1.13, "LDA": 1.21}, {"member": "n = 8 (Zn40Mg8O48)", "r²SCAN+rVV10": 1.24, "r²SCAN": 1.18, "PBEsol": 1.17, "LDA": 1.24}, {"member": "n = 16 (Zn32Mg16O48)", "r²SCAN+rVV10": 1.29, "r²SCAN": 1.23, "PBEsol": 1.23, "LDA": 1.3}, {"member": "n = 24 (Zn24Mg24O48)", "r²SCAN+rVV10": 1.36, "r²SCAN": 1.31, "PBEsol": 1.31, "LDA": 1.38}, {"member": "n = 32 (Mg32Zn16O48)", "r²SCAN+rVV10": 1.45, "r²SCAN": 1.4, "PBEsol": 1.41, "LDA": 1.49}], "agreement": {"margin": 0.015, "all methods": {"on_each_member's_sign": {"agree": 5, "disagree": 0}, "on_each_pair's_order": {"agree": 10, "disagree": 0}}, "r²SCAN against r²SCAN+rVV10": {"on_each_member's_sign": {"agree": 5, "disagree": 0}, "on_each_pair's_order": {"agree": 10, "disagree": 0}, "mean_difference": -0.056, "mean_absolute_difference_as_percent_of_the_mean_size": 4.3, "mean_absolute_difference_in_changes_between_members_as_percent_of_their_mean_size": 5.0}, "PBEsol against r²SCAN+rVV10": {"on_each_member's_sign": {"agree": 5, "disagree": 0}, "on_each_pair's_order": {"agree": 10, "disagree": 0}, "mean_difference": -0.06, "mean_absolute_difference_as_percent_of_the_mean_size": 4.6, "mean_absolute_difference_in_changes_between_members_as_percent_of_their_mean_size": 16.7}, "LDA against r²SCAN+rVV10": {"on_each_member's_sign": {"agree": 5, "disagree": 0}, "on_each_pair's_order": {"agree": 10, "disagree": 0}, "mean_difference": 0.014, "mean_absolute_difference_as_percent_of_the_mean_size": 1.1, "mean_absolute_difference_in_changes_between_members_as_percent_of_their_mean_size": 16.7}}}, {"quantity": "the wurtzite phase's d33 with its plane clamped, in pm/V", "methods_and_checks": ["DFT, for one domain at 0 K, from structures that the learned potential PET-MAD proposed. Each functional has its own relaxations. Against measurements, the constants d of stress-free cells in r²SCAN+rVV10 had errors of +71 to +122% (2 values) in ZnO and its alloys."], "members": [{"member": "n = 0 (Zn48O48)", "r²SCAN+rVV10": 4.93, "r²SCAN": 4.74, "PBEsol": 4.79, "LDA": 4.63}, {"member": "n = 8 (Zn40Mg8O48)", "r²SCAN+rVV10": 5.31, "r²SCAN": 5.12, "PBEsol": 5.21, "LDA": 5.03}, {"member": "n = 16 (Zn32Mg16O48)", "r²SCAN+rVV10": 5.84, "r²SCAN": 5.63, "PBEsol": 5.81, "LDA": 5.63}, {"member": "n = 24 (Zn24Mg24O48)", "r²SCAN+rVV10": 6.58, "r²SCAN": 6.32, "PBEsol": 6.63, "LDA": 6.47}, {"member": "n = 32 (Mg32Zn16O48)", "r²SCAN+rVV10": 7.61, "r²SCAN": 7.28, "PBEsol": 7.79, "LDA": 7.7}], "agreement": {"margin": 0.05, "all methods": {"on_each_member's_sign": {"agree": 5, "disagree": 0}, "on_each_pair's_order": {"agree": 10, "disagree": 0}}, "r²SCAN against r²SCAN+rVV10": {"on_each_member's_sign": {"agree": 5, "disagree": 0}, "on_each_pair's_order": {"agree": 10, "disagree": 0}, "mean_difference": -0.236, "mean_absolute_difference_as_percent_of_the_mean_size": 3.9, "mean_absolute_difference_in_changes_between_members_as_percent_of_their_mean_size": 5.3}, "PBEsol against r²SCAN+rVV10": {"on_each_member's_sign": {"agree": 5, "disagree": 0}, "on_each_pair's_order": {"agree": 10, "disagree": 0}, "mean_difference": -0.008, "mean_absolute_difference_as_percent_of_the_mean_size": 1.7, "mean_absolute_difference_in_changes_between_members_as_percent_of_their_mean_size": 11.9}, "LDA against r²SCAN+rVV10": {"on_each_member's_sign": {"agree": 5, "disagree": 0}, "on_each_pair's_order": {"agree": 10, "disagree": 0}, "mean_difference": -0.162, "mean_absolute_difference_as_percent_of_the_mean_size": 3.3, "mean_absolute_difference_in_changes_between_members_as_percent_of_their_mean_size": 14.3}}}, {"quantity": "the wurtzite phase's thickness coupling kt², in %", "methods_and_checks": ["DFT, for one domain at 0 K, from structures that the learned potential PET-MAD proposed. Each functional has its own relaxations. This quantity wasn't checked against measurements in ZnO."], "members": [{"member": "n = 0 (Zn48O48)", "r²SCAN+rVV10": 6.7, "r²SCAN": 6.1, "PBEsol": 5.4, "LDA": 6.0}, {"member": "n = 8 (Zn40Mg8O48)", "r²SCAN+rVV10": 8.0, "r²SCAN": 7.3, "PBEsol": 6.7, "LDA": 7.3}, {"member": "n = 16 (Zn32Mg16O48)", "r²SCAN+rVV10": 9.6, "r²SCAN": 8.9, "PBEsol": 8.4, "LDA": 9.1}, {"member": "n = 24 (Zn24Mg24O48)", "r²SCAN+rVV10": 11.9, "r²SCAN": 11.0, "PBEsol": 10.7, "LDA": 11.6}, {"member": "n = 32 (Mg32Zn16O48)", "r²SCAN+rVV10": 15.1, "r²SCAN": 13.9, "PBEsol": 14.0, "LDA": 15.2}], "agreement": {"margin": 0.15, "all methods": {"on_each_member's_sign": {"agree": 5, "disagree": 0}, "on_each_pair's_order": {"agree": 10, "disagree": 0}}, "r²SCAN against r²SCAN+rVV10": {"on_each_member's_sign": {"agree": 5, "disagree": 0}, "on_each_pair's_order": {"agree": 10, "disagree": 0}, "mean_difference": -0.82, "mean_absolute_difference_as_percent_of_the_mean_size": 8.0, "mean_absolute_difference_in_changes_between_members_as_percent_of_their_mean_size": 6.8}, "PBEsol against r²SCAN+rVV10": {"on_each_member's_sign": {"agree": 5, "disagree": 0}, "on_each_pair's_order": {"agree": 10, "disagree": 0}, "mean_difference": -1.22, "mean_absolute_difference_as_percent_of_the_mean_size": 11.9, "mean_absolute_difference_in_changes_between_members_as_percent_of_their_mean_size": 2.4}, "LDA against r²SCAN+rVV10": {"on_each_member's_sign": {"agree": 5, "disagree": 0}, "on_each_pair's_order": {"agree": 10, "disagree": 0}, "mean_difference": -0.42, "mean_absolute_difference_as_percent_of_the_mean_size": 4.5, "mean_absolute_difference_in_changes_between_members_as_percent_of_their_mean_size": 9.7}}}, {"quantity": "the wurtzite phase's C33, in GPa", "methods_and_checks": ["DFT, for one domain at 0 K, from structures that the learned potential PET-MAD proposed. Each functional has its own relaxations. Against measurements, the stiffness of stress-free cells in r²SCAN+rVV10 had errors of −19 to +14% (5 values) in ZnO and its alloys."], "members": [{"member": "n = 0 (Zn48O48)", "r²SCAN+rVV10": 244.0, "r²SCAN": 242.0, "PBEsol": 236.0, "LDA": 261.0}, {"member": "n = 8 (Zn40Mg8O48)", "r²SCAN+rVV10": 233.0, "r²SCAN": 231.0, "PBEsol": 224.0, "LDA": 246.0}, {"member": "n = 16 (Zn32Mg16O48)", "r²SCAN+rVV10": 220.0, "r²SCAN": 219.0, "PBEsol": 211.0, "LDA": 230.0}, {"member": "n = 24 (Zn24Mg24O48)", "r²SCAN+rVV10": 207.0, "r²SCAN": 207.0, "PBEsol": 197.0, "LDA": 213.0}, {"member": "n = 32 (Mg32Zn16O48)", "r²SCAN+rVV10": 191.0, "r²SCAN": 192.0, "PBEsol": 181.0, "LDA": 193.0}], "agreement": {"margin": 1.5, "all methods": {"on_each_member's_sign": {"agree": 5, "disagree": 0}, "on_each_pair's_order": {"agree": 10, "disagree": 0}}, "r²SCAN against r²SCAN+rVV10": {"on_each_member's_sign": {"agree": 5, "disagree": 0}, "on_each_pair's_order": {"agree": 10, "disagree": 0}, "mean_difference": -0.8, "mean_absolute_difference_as_percent_of_the_mean_size": 0.5, "mean_absolute_difference_in_changes_between_members_as_percent_of_their_mean_size": 6.1}, "PBEsol against r²SCAN+rVV10": {"on_each_member's_sign": {"agree": 5, "disagree": 0}, "on_each_pair's_order": {"agree": 10, "disagree": 0}, "mean_difference": -9.2, "mean_absolute_difference_as_percent_of_the_mean_size": 4.2, "mean_absolute_difference_in_changes_between_members_as_percent_of_their_mean_size": 3.8}, "LDA against r²SCAN+rVV10": {"on_each_member's_sign": {"agree": 5, "disagree": 0}, "on_each_pair's_order": {"agree": 10, "disagree": 0}, "mean_difference": 9.6, "mean_absolute_difference_as_percent_of_the_mean_size": 4.4, "mean_absolute_difference_in_changes_between_members_as_percent_of_their_mean_size": 28.0}}}]}